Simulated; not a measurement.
{"formula": "HgCd3Te4", "space_group": "P-4m2", "property": "point defect", "of": {"defect": "Li on Cd's site", "site": ["Cd", "1d", 0, 0, 0.5]}, "method": {"name": "HSE06 supercell at one k-point, with the atoms held where r²SCAN+rVV10 left them after a search in PBEsol, and corrected for its size", "program": "VASP 6.6.1, with our DFT code for the band gap and the permittivities, and pydefect 0.10.1 for the correction", "known_error": "Only two deep acceptors' levels were checked, which were 0.06 and 0.13 eV deeper than measured."}, "notes": ["Only the nearest neighbours are listed, so longer bonds may be left out.", "A shallow level's depth isn't the hybrid's own, since the model takes its mass and permittivity from the study in r²SCAN.", "The remaining notes are on the crystal's structure and ground state.", "The ground state's two gaps alone don't show whether spin–orbit coupling has inverted the bands.", "Without spin–orbit coupling, a narrow gap in r²SCAN+rVV10 of a compound of Sb, Te, Hg or Tl can be too wide as well as too narrow.", "With spin–orbit coupling a gap in r²SCAN+rVV10 is usually too narrow, unless the bands are inverted, so it needn't be nearer the real one than the gap without."], "caution": "Some of these results are doubtful; see the notes after them.", "values": {"host_band_gap_eV": 1.11, "stable_charges": [0, -1], "transition_levels": [{"charges": "0/-1", "above_valence_band_eV": 0.03, "below_conduction_band_eV": 1.08, "kind": "shallow acceptor"}]}, "structure": {"cell": {"a": 4.611, "c": 13.03}, "sites": [["Hg", "1a", 0, 0, 0], ["Cd", "1d", 0, 0, 0.5], ["Cd", "2f", 0.5, 0.5, 0.2501], ["Te", "2g", 0, 0.5, 0.1256], ["Te", "2g", 0, 0.5, 0.625]], "relaxed_in": "r²SCAN+rVV10", "starting_structure": "a calculated one from the Alexandria database"}, "ground_state": {"method": "r²SCAN+rVV10", "program": "our DFT code", "energy_above_hull_meV_per_atom": 3, "magnetic_order": "none"}, "notes_on_the_results": {"notes": ["Charges from +1 to −1 were calculated, in a supercell of 48 atoms whose images lie 10.3 Å apart. There, at one mean-value k-point, away from Γ, VASP relaxed nine defect structures with PBEsol, and then, with r²SCAN+rVV10, the best at each charge that the defect held. A relaxation stops, often at its first step in the second functional, once it is predicted to gain under 4 meV more in the first or 8 meV in the second, and that gain is counted. One that runs out of steps may have up to 50 meV left. The size correction (after Kumagai and Oba) uses a static permittivity of 12.3 to 13.4 by axis. Of two sites it is on the one that is lowest at a charge of −1, by 0.00 eV in PBEsol. Its other charges were started only there, and on another site its levels may differ.", "VASP then ran HSE06 on two of the defect's structures and on the perfect cell, with the atoms held. Those are the states that were stable in r²SCAN or might become so, and the hybrid hasn't tested any other charge. The valence-band top is the perfect cell's highest level, moved by r²SCAN's step from its k-point to the true top, and the gap of 1.1 eV is HSE06's by our DFT code. These values leave out spin–orbit coupling, which narrows the ground state's gap by 0.25 eV.", "As the Fermi level rises through the gap, the defect's charge goes from 0 to −1. (0/−1) is shallow: no deeper state of its hole was found, and a hydrogen-like model with a calculated band mass of 0.4 free-electron masses binds it by roughly 0.032 eV. No positive state was found to be stable in the gap.", "Counting from the valence-band top, the study from r²SCAN+rVV10's energies, in the same gap, has (0/−1) shallow, about 0.032 eV from the valence-band top by a hydrogen-like model.", "At a charge of −1, it has 4 Te at 2.74 Å, where Cd had 4 Te at 2.82 Å.", "In HSE06 some of the charge is in a band at a charge of 0, so that state is left out.", "These further numbers aren't settled. A state at a charge of 0 isn't counted, since some of the charge is in a band. If it is counted, then by HSE06's own states, at 0 and −1, (0/−1) lies 0.02 eV above the valence-band top. The energy of so spread a hole depends on the cell. At its one k-point, the perfect crystal's highest filled level lies 0.19 eV below the valence-band top, and the hole gains up to 0.08 eV by exchange with itself."]}, "run_times": {"this_property": ["Our DFT code, r²SCAN single point, 2 runs (8 atoms): 8 s (32 k-points) and 12 s (128 k-points) on 4 vCPUs (AMD EPYC).", "Our DFT code, r²SCAN single point with band energies, 3 runs (8 atoms): from 11 s (100 k-points, bands at 3 k-points) to 29 s (100 k-points, bands at 63 k-points) on 4 vCPUs (AMD EPYC), summing to 52 s.", "Our DFT code, HSE06 single point (8 atoms, 50 k-points): 45 s on 16 vCPUs (AMD EPYC).", "Our DFT code, r²SCAN DFPT Γ-point phonons, permittivity and Born charges with their ground state (8 atoms, 128 k-points, further k-points of its own for the field's response): 83 s on 16 vCPUs (AMD EPYC).", "pydefect, finite-size charge corrections, 9 runs: 2 to 3 s each on 4 vCPUs (Intel Xeon), summing to 20 s.", "Its runs, timed or not, include those on the perfect crystal, and the semilocal search for the defect's structures."]}}